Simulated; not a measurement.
{"formula": "Y6PtSe5", "space_group": "C2/m", "property": "band gap", "method": {"name": "HSE06, without phonons or spin–orbit coupling, but for the values that name the coupling", "program": "dft", "known_error": "In our tests HSE06 closed several narrow gaps, of up to 0.3 eV, and an optical one of 0.75 eV. A zero can also be false where the real crystal has a lower symmetry."}, "notes": ["The calculation keeps the crystal's symmetry, so it could miss a gap that needs orbitals or charges to order, or atoms to pair."], "values": {"band_gap_eV": 0.0, "band_gap_with_spin_orbit_eV": 0.0}, "structure": {"cell": {"a": 7.13, "b": 12.326, "c": 7.107, "beta": 109.58}, "sites": [["Y", "4i", 0.2369, 0, 0.7583], ["Y", "8j", 0.2368, 0.1586, 0.2378], ["Pt", "2a", 0, 0, 0], ["Se", "2d", 0, 0.5, 0.5], ["Se", "4g", 0, 0.3343, 0], ["Se", "4h", 0, 0.1751, 0.5]], "relaxed_in": "r²SCAN", "starting_structure": "a calculated one from the Alexandria database"}, "ground_state": {"method": "r²SCAN", "program": "dft", "energy_above_hull_meV_per_atom": 0, "band_gap_eV": 0.0, "band_gap_with_spin_orbit_eV": 0.0, "magnetic_order": "none"}, "notes_on_the_results": {"notes": ["The valence and conduction bands overlap, by at least 0.39 eV.", "When HSE06 is made self-consistent with spin–orbit coupling, any gap is still under 0.05 eV."]}, "run_times": {"this_property": ["HSE06 single point with band energies (12 atoms, 4×4×4 k-mesh, bands at 10 k-points): 41 s on 16 vCPUs (AMD EPYC).", "HSE06 single point (12 atoms, 4×4×4 k-mesh): 33 s on 16 vCPUs (AMD EPYC).", "HSE06+SOC single point with band energies (12 atoms, 4×4×4 k-mesh, bands at 2 k-points): 4.4 min on 32 vCPUs (AMD EPYC).", "Together these used 2.7 vCPU-hours."]}}